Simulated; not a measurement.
{"formula": "TiNb3S6", "space_group": "P6_322", "property": "surface energy and work function", "of": {"face": "(1 0 -1 0)", "termination": "half a plane of Nb2S4, with TiNb2S4 at 1.68 Å beneath it as cut"}, "method": {"name": "r²SCAN on a slab", "program": "dft", "known_error": "In our r²SCAN tests on four faces of Fe and Ni, work functions were 0.25 to 1.0 eV too low, and Fe's mean surface energy matched measurement; other magnets' are untested."}, "notes": ["The slab was started in the crystal's magnetic order, and no other was tried at the face.", "The surface stress is rough: in our test on one face of a metal, it went from 0.8 to 1.9 N/m with the mesh and the thickness.", "The moments are sizes, for each element's outermost atoms, however deep those lie. Each is within a sphere whose radius is about 0.4 of its atom's shortest bond, so a change in that bond at the face changes the value by that alone.", "The cut leaves half of one plane on each side, and a face that ends in a whole plane can have very different values.", "The cut breaks 11.0 Nb–Nb (3.34 to 3.35 Å), 11.0 Nb–S (2.49 to 2.50 Å) and 2.8 Ti–S (2.47 Å) bonds per nm², for the two new faces together.", "The slab is bare and stoichiometric. A learned potential (PET-OMat) chose its cut and starting positions, from which r²SCAN relaxed it. A reconstruction may have been missed, and no other thickness was tried.", "The remaining notes are on the crystal's structure and ground state.", "r²SCAN can give a metal moments that are too large, or that the real one lacks, and can choose the wrong order."], "caution": "The crystal's structure or ground state is in some doubt; see the notes after the results.", "values": {"surface_energy_J_per_m2": 1.59, "work_function_eV": 4.41, "tensile_surface_stress_averaged_over_directions_N_per_m": 0.8, "outer_atoms_move_out_from_slab_middle_A": {"S": 0.09, "Nb": -0.28}, "moment_within_spheres_of_topmost_atoms_μB": {"Ti": 0.26}, "their_moment_within_spheres_in_the_crystal_μB": {"Ti": 0.78}}, "structure": {"cell": {"a": 5.794, "c": 12.528}, "sites": [["Ti", "2c", "1/3", "2/3", 0.25], ["Nb", "2a", 0, 0, 0], ["Nb", "4f", "1/3", "2/3", 0.5021], ["S", "12i", 0.0024, 0.334, 0.1255]], "relaxed_in": "r²SCAN", "starting_structure": "a calculated one from the Materials Project", "slab": {"atoms": 60, "thickness_A": 15.1, "surface_cell": {"a": 5.79, "b": 12.53, "gamma": 90.0}}}, "ground_state": {"method": "r²SCAN", "program": "dft", "energy_above_hull_meV_per_atom": 0, "magnetic_order": "ferromagnetic", "kind_of_order_is_decided_in_this_method": false}, "notes_on_the_results": {"notes": ["Another cut of this face gives 1.49 J/m².", "The remaining notes are on the crystal's structure and ground state.", "The magnetic order is undecided, since the lowest states are too close to rank with confidence.", "The ground state's bands, in r²SCAN, touch or overlap only slightly, and that functional can close a real gap."]}, "run_times": {"this_property": ["The learned potential PET-OMat, first guess at the structure, which DFT may not use (20 atoms): 8 s on 4 vCPUs (AMD EPYC).", "The learned potential PET-OMat, screening and relaxations of candidate slabs, 4 runs: from 49 s (at most 96 atoms, 1 face) to 6.2 min (at most 160 atoms, 5 faces) on 16 vCPUs, summing to 11 min.", "r²SCAN relaxation in a fixed cell, 5 runs (spin-polarised, cell with vacuum): from 4.6 min (40 atoms, 28 k-points, 5 steps) to 16 min (60 atoms, 21 k-points, 11 steps) on 16 vCPUs (AMD EPYC), summing to 49 min.", "r²SCAN single point, 8 runs (spin-polarised): from 4.6 min (20 atoms, 650 k-points) to 15 min (60 atoms, 40 k-points, cell with vacuum) on 16 vCPUs (AMD EPYC), summing to 69 min.", "Together these used 34 vCPU-hours.", "These runs were for 5 cuts of its faces together."]}}